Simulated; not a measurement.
{"formula": "C20H10BF2N3S4", "space_group": "P-1", "property": "point defect", "of": {"defect": "F vacancy", "site": ["F", "2i", 0.403, 0.7764, 0.1278]}, "method": {"name": "r²SCAN+rVV10 supercell at one k-point, searched from several starting structures in PBEsol, corrected for its size, and set against HSE06's band edges", "program": "VASP 6.6.1, with our DFT code for the band edges and the permittivity, our DFT code for the search for higher spins, and pydefect 0.10.1 for the correction", "known_error": "Seven anion vacancies' levels were 0.6 eV from measured ones on average; formation energies were 0.5 eV off for Schottky and Frenkel pairs, nearly all in halides, and a like calculation of neutral oxygen vacancies was 0.8 eV off."}, "caution": "Some of these results are doubtful; see the notes after them.", "structure": {"cell": {"a": 7.409, "b": 11.928, "c": 11.904, "alpha": 64.96, "beta": 84.01, "gamma": 77.34}, "sites": [["C", "2i", 0.049, 0.4396, 0.2525], ["C", "2i", 0.0779, 0.3853, 0.1658], ["C", "2i", 0.1231, 0.293, 0.0117], ["C", "2i", 0.2055, 0.4762, 0.2662], ["C", "2i", 0.2123, 0.9823, 0.7259], ["C", "2i", 0.2243, 0.1115, 0.6675], ["C", "2i", 0.2325, 0.5267, 0.3531], ["C", "2i", 0.2409, 0.3395, 0.5668], ["C", "2i", 0.2458, 0.4682, 0.4829], ["C", "2i", 0.2586, 0.9805, 0.2328], ["C", "2i", 0.2553, 0.3805, 0.1131], ["C", "2i", 0.2627, 0.931, 0.8476], ["C", "2i", 0.2793, 0.6564, 0.4268], ["C", "2i", 0.2842, 0.0379, 0.3081], ["C", "2i", 0.2887, 0.7834, 0.4037], ["C", "2i", 0.2813, 0.328, 0.0245], ["C", "2i", 0.2809, 0.1565, 0.7462], ["C", "2i", 0.2877, 0.2857, 0.69], ["C", "2i", 0.3149, 0.9636, 0.4339], ["C", "2i", 0.3161, 0.835, 0.4837], ["H", "2i", 0.0777, 0.5492, 0.6955], ["H", "2i", 0.0991, 0.2519, 0.9507], ["H", "2i", 0.1664, 0.9295, 0.6833], ["H", "2i", 0.2341, 0.0318, 0.1343], ["H", "2i", 0.2686, 0.8353, 0.9155], ["H", "2i", 0.2817, 0.1383, 0.2683], ["H", "2i", 0.3286, 0.3388, 0.7342], ["H", "2i", 0.3384, 0.0067, 0.4935], ["H", "2i", 0.34, 0.7749, 0.5811], ["H", "2i", 0.4074, 0.3165, 0.9728], ["B", "2i", 0.2491, 0.7742, 0.205], ["N", "2i", 0.2558, 0.6471, 0.3195], ["N", "2i", 0.2621, 0.8568, 0.2806], ["N", "2i", 0.2751, 0.5518, 0.5272], ["S", "2i", 0.0567, 0.6759, 0.8946], ["S", "2i", 0.1838, 0.2305, 0.5207], ["S", "2i", 0.324, 0.0375, 0.8917], ["S", "2i", 0.3892, 0.4442, 0.1715], ["F", "2i", 0.0902, 0.8173, 0.1383], ["F", "2i", 0.403, 0.7764, 0.1278]], "relaxed_in": "r²SCAN+rVV10", "starting_structure": "a measured one from the Crystallography Open Database"}, "values": {"host_band_gap_eV": 2.39, "stable_charges": null, "transition_levels": [{"charges": "+1/0", "above_valence_band_eV": null, "below_conduction_band_eV": null}], "formation_energy_with_fermi_level_at_valence_band_top_eV": {"+1": null, "0": 1.37}, "formation_energy_with_fermi_level_in_mid_gap_eV": 1.37, "growth_for_these_energies": {"chemical_potentials_from_elements_at_0_K_eV": {"F": -3.75}, "in_equilibrium_with": ["the phases into which the crystal would decompose, in its place", "elemental C", "solid BN from the Materials Project", "solid (NH₄)₂S₅ from the Materials Project", "solid (NH₄)₂S from OQMD", "solid BNH₃F₃ from the Materials Project", "solid CH₄ from the Materials Project"]}, "unpaired_electrons": {"+1": 0, "0": 1}}, "ground_state": {"method": "r²SCAN+rVV10", "program": "our DFT code", "energy_above_hull_meV_per_atom": 246, "magnetic_order": "none"}, "notes_on_the_results": {"notes": ["Charges from +3 to −1 were calculated, in a supercell of 160 atoms whose images lie 12.6 Å apart. There, at one mean-value k-point, away from Γ, VASP relaxed nine defect structures with PBEsol, and then, with r²SCAN+rVV10, the best at each charge that the defect held. A relaxation stops, often at its first step in the second functional, once it is predicted to gain under 4 meV more in the first or 8 meV in the second, and that gain is counted. One that runs out of steps may have up to 50 meV left. The size correction (after Kumagai and Oba) uses a static permittivity of 3.0 to 4.6 by axis. Of two sites it is on the one that is lowest at a charge of +1, by 0.00 eV in PBEsol. Its other charges were started only there, and on another site its levels may differ.", "Aligned by the mean electrostatic potential, HSE06's valence-band top lies 0.26 eV below r²SCAN+rVV10's, and its conduction-band bottom 0.35 eV above r²SCAN+rVV10's, whose gap is 1.78 eV with the supercell's settings. Unless it is said below, a deep level stays put while those edges move, so its depth changes by that edge's shift.", "It isn't clear whether one of its orbitals shifts with a band edge from r²SCAN to HSE06, which leaves its donor level (between 1.81 and 2.33 eV below the conduction-band bottom) unsettled.", "At a charge of +1, its nearest B (at first 1.39 Å away) moves about 0.45 Å outwards. At a charge of 0, with one unpaired electron and 76% of the atoms' spin on five C, one B and one N, its nearest B (at first 1.39 Å away) moves about 0.35 Å outwards.", "By these energies the crystal can't form from F₂, H₂ and N₂ at 1000 K and 1 bar (−1.09 eV for F, −0.71 eV for H and −1.03 eV for N), so, of the growths that its competing phases allow, the one that needs the least of those gases is taken, whether or not it is the best. These energies put the crystal 246 meV per atom above its competing phases of other formulas, so it is taken as level with them, which narrows the chemical potentials' range or fixes them.", "Where a closed shell's last filled and first empty orbitals lay close in energy and were at least partly localised, our DFT code relaxed it in r²SCAN+rVV10 both without spin and as a triplet. For the charge of −1, where they lay 0.06 eV apart, the triplet puts an electron into the conduction band, and so isn't counted as a state of the defect; its total energy is 0.05 eV higher than the closed shell's. With the true, wider gap the defect might hold such a triplet, so the spin at −1 is unsure in r²SCAN+rVV10. No state with opposed spins and no net moment was sought.", "For the charge of −1 the higher spin is passed over only for how its spread carriers are counted. With the true, wider gap the defect might hold them otherwise than in r²SCAN+rVV10, and that spin might then be the lower. So the energy at a charge of −1 turns on that, and isn't settled. That leaves the list of stable charges unsettled.", "At a charge of +1 the defect can capture an electron from the conduction-band bottom, which frees 1.81 eV. Its luminescence isn't settled, since its level (+1/0) turns on whether one of its orbitals moves with a band edge, which is in doubt, so these numbers are only for information. The atoms then move, by 2.9 amu^½ Å in mass-weighted distance, and give 0.24 eV to phonons, so the emission peaks at 1.56 eV. Of that relaxation, 0.04 eV is the correction for the cell's size, mostly for the ions' polarisation beyond it. The motion and its forces are only those within the cell. By the forces that set off that motion, the phonons' mean energy is 129 meV, and so the Huang–Rhys factor is 1.9. That makes the band 0.42 eV wide at half its height in the cold, and 0.42 eV at 300 K. The two states' parabolas cross 2.5 eV up, which is the classical barrier to capture without light. Any error in HSE06's gap passes into these energies.", "This method gives each carrier all of its band edge's move from r²SCAN to HSE06, or none of it, though a carrier may really take a part. Carriers that several atoms near the defect share are given none, which may leave the calculated state too low at a charge of +1. Carriers in a wide orbital are given all of it, which raises the calculated state by 0.7 eV at a charge of −1, and may be too much. So the energy at a charge of −1 turns on that, and isn't settled. That leaves the list of stable charges and the level (+1/0) unsettled.", "These numbers aren't settled, and are only for information. The charges that came out stable are +1 and 0. With the Fermi level at the valence-band top, the formation energy came out at 0.79 eV at a charge of +1 and 4.39 eV at −1. Counted from the valence-band top, the runs put the level (+1/0) at 0.59 eV.", "No growth is in equilibrium with so unstable a crystal. Its own atoms' chemical potentials are on average 0.25 eV higher than those that are used, and one element's may be many times that, which would shift the formation energies, but not the levels.", "The remaining notes are on the crystal's structure and ground state.", "In our tests on crystals of molecules, so narrow a gap in r²SCAN+rVV10 was typically 25 to 40% narrower than HSE06's, which may itself be too narrow."]}, "run_times": {"this_property": ["Our DFT code, r²SCAN single point, 2 runs (80 atoms): 18 s (45 k-points) and 25 s (12 k-points) on 16 vCPUs.", "Our DFT code, r²SCAN single point with band energies, 3 runs (80 atoms): from 16 s (24 k-points, bands at 4 k-points) to 48 s (12 k-points, bands at 45 k-points) on 16 vCPUs, summing to 1.7 min.", "Our DFT code, HSE06 single point with band energies (80 atoms, 8 k-points, bands at 2 k-points): 6.6 min on 32 vCPUs (Intel Xeon).", "Our DFT code, r²SCAN DFPT Γ-point phonons, permittivity and Born charges with their ground state (80 atoms, 24 k-points, further k-points of its own for the field's response): 16 min on 16 vCPUs (Intel Xeon).", "pydefect, finite-size charge corrections, 11 runs: 2 to 4 s each on 4 vCPUs, summing to 30 s.", "Our DFT code, r²SCAN+rVV10 relaxation of a supercell's atoms, to compare its spins (159 atoms, 1 k-point, 4 steps): 9.4 min on 4 vCPUs (Intel Xeon).", "Our DFT code, r²SCAN+rVV10 relaxation of a supercell's atoms, to compare its spins (159 atoms, 1 k-point, spin-polarised, 6 steps): 6.2 min on 16 vCPUs (Intel Xeon).", "Its runs, timed or not, include those on the perfect crystal, and any on an element, but not those behind its hull of competing phases."]}}